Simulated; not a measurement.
{"formula": "Tl3Sc3PaS8", "space_group": "R-3m", "property": "magnetic ground state among collinear orders", "method": {"name": "r²SCAN+rVV10", "program": "dft", "known_error": "On compounds of Ce, Yb and the actinides in our tests, it told rightly whether a magnet has a net moment or is an antiferromagnet in 29 of 41, and gave moments to 30 of 43 that have no magnetic order. Its competing phases and elements may have used any of our builds. Put on one zero, their energies agreed within 0.13 meV per atom in nine of ten, but about one magnetic run in fifty ended in another state."}, "notes": ["The moments are spins alone, and a site's is that within a sphere whose radius is about 0.4 of its atom's shortest bond.", "The values with spin–orbit coupling rest on a further run, with no atom moved and the spins started along c. All the others leave it out.", "Few compounds of Pa have been made, so a missing competing phase is likelier than usual.", "A partly filled 5f shell has several states in r²SCAN, and a calculation can end in one that is up to 0.1 eV per atom above the lowest, with another gap and another ranking of the magnetic orders.", "The moments on protactinium are the spins alone, without the orbital moment, which opposes the spin and is usually as large or larger. The real moments on protactinium, and their order, may be quite different, or they may vanish.", "r²SCAN puts the filled 5f levels of protactinium too high and the empty ones too low, so the real gap may be much wider than r²SCAN's.", "The ground state's band edges weren't searched for again with spin–orbit coupling, so its gap with that may be too wide. The ground state's two gaps alone don't show whether spin–orbit coupling has inverted the bands.", "With spin–orbit coupling a gap in r²SCAN+rVV10 is usually too narrow, unless the bands are inverted, so it needn't be nearer the real one than the gap without."], "caution": "Some of these results are doubtful; see the notes after them.", "values": {"magnetic_order": "antiferromagnetic", "kind_of_order_is_decided_in_this_method": false, "net_moment_μB_per_formula_unit": 0.0, "site_moments_μB": {"Pa": [0.82, -0.82]}, "with_spin_orbit": {"sizes_of_spin_moments_μB": {"Pa": 0.7}}, "without_it_on_the_same_k_points": {"sizes_of_spin_moments_μB": {"Pa": 0.83}}, "list_of_orders": [{"order": "the ground state's order (spins opposed in 2/3 of the Pa–Pa pairs at 7.59 Å and 2/3 at 8.70 Å)", "energy_meV_per_magnetic_atom": -117}, {"order": "spins opposed in 2/3 of the Pa–Pa pairs at 7.59 Å and 1/3 at 8.70 Å", "energy_meV_per_magnetic_atom": -114}, {"order": "spins opposed in none of the Pa–Pa pairs at 7.59 Å and all at 8.70 Å (0.5 μB on Pa)", "energy_meV_per_magnetic_atom": -0.6}, {"order": "parallel spins (0.5 μB on Pa)", "energy_meV_per_magnetic_atom": 0}]}, "structure": {"cell": {"a": 7.637, "c": 22.379}, "sites": [["Tl", "9d", 0.5, 0, 0.5], ["Sc", "9e", 0.5, 0, 0], ["Pa", "3a", 0, 0, 0], ["S", "6c", 0, 0, 0.2709], ["S", "18h", 0.1602, 0.8398, 0.602]], "relaxed_in": "r²SCAN+rVV10", "starting_structure": "a calculated one from the Alexandria database"}, "ground_state": {"method": "r²SCAN+rVV10", "program": "dft", "energy_above_hull_meV_per_atom": 38}, "notes_on_the_results": {"notes": ["By their coarse meshes of k-points, the list's energies can be several meV off.", "The magnetic order is undecided, since the states that were compared may fill their orbitals differently. The values are for the one that ends lowest. Spins are opposed in 2/3 of the Pa–Pa pairs at 7.64 Å and in 2/3 at 8.67 Å. The spins form alternating (012) layers, 5.7 Å apart.", "This is the lowest state found from seven collinear starts. The list's distances and energies, per Pa, are from rougher runs with fewer k-points, on the structure to which parallel spins first relaxed. With the two compared states relaxed and with the full k-points, this state lies 123 meV per Pa below parallel spins. The list leaves out the state without moments, which lies at +62.", "The starting structure's symmetry leaves electrons in a partly filled degenerate level, which this order's lower symmetry splits. Parallel spins weren't found with it split alike, so the difference between the two isn't a coupling of spins alone.", "Spin–orbit coupling, which the search of orders leaves out, splits an f shell's levels by itself, so the real crystal may gain nothing by distorting."]}}